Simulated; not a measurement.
{"formula": "Ni4BiSb12", "space_group": "Im-3", "property": "optical response and colour of a metal", "method": {"name": "r²SCAN", "program": "dft", "known_error": "In our tests on 21 metals, its reflectance near 633 nm missed the measured one by 4 percentage points in the median, but by 19 to 28 in copper, TiN and AuAl₂, and in an earlier test by 38 in VN."}, "notes": ["The spectrum is that of independent particles, without local fields or spin–orbit coupling. The free electrons' damping isn't calculated, but taken as 0.1 eV. The transitions between bands are smeared by 0.1 eV, and their lifetimes, which would smooth peaks and dips, are left out.", "A reflectance is a flat surface's at normal incidence, and the colour is that of its mirror reflection in daylight. They and ε are means over polarisations. The film is free-standing and has that mean ε, and the sunlight is AM1.5G. The sphere is far smaller than the wavelength, and a value for a range is a mean over photon energy.", "The lowest plasmon is taken as the first energy at which ε₁ rises through zero with an ε₂ under 2, or under 5 if that zero is sharp. The strongest peak of energy loss can lie far higher. Over 8 eV ε₁ often grazes zero, so the plasmon can be many eV wide, and another zero could have counted. Its energy hasn't been tested against measurement."], "values": {"unscreened_plasma_energy_of_free_electrons_eV": 4.07, "lowest_plasmon_eV": 15.98, "interband_onset_eV": null, "reflectance_percent": {"450 nm": 63, "550 nm": 63, "633 nm": 61, "650 nm": 62}, "permittivity_at_633_nm": {"ε1": -3.9, "ε2": 28}, "interband_ε2": {"0.5 eV": 130, "0.75 eV": 61, "1 eV": 38, "1.25 eV": 32, "1.5 eV": 35, "2 eV": 28, "3 eV": 19, "5 eV": 6.8}, "plasmonic_quality_−ε1/ε2_at_633_nm": 0.14, "colour_CIELAB": {"L*": 83, "a*": 0, "b*": -1, "C*": 1}, "sunlight_absorbed_by_an_opaque_piece_percent": 33, "daylight_through_a_10_nm_film_percent": 15, "absorption_of_a_small_sphere_in_water_um2_per_um3": {"400 to 700 nm": 11, "700 to 1350 nm": 4.0}, "mean_interband_ε2_from_800_to_2500_nm": 51}, "structure": {"cell": {"a": 9.26}, "sites": [["Ni", "8c", 0.25, 0.25, 0.25], ["Bi", "2a", 0, 0, 0], ["Sb", "24g", 0, 0.1574, 0.3345]], "relaxed_in": "r²SCAN", "starting_structure": "a calculated one from the Alexandria database"}, "ground_state": {"method": "r²SCAN", "program": "dft", "energy_above_hull_meV_per_atom": 81, "magnetic_order": "none"}, "notes_on_the_results": {"notes": ["With the transitions between bands, the lowest plasmon lies at 15.98 eV, where the mean ε₁ rises through zero and ε₂, with the free electrons' part, is 0.40.", "The mean ε₂ of the transitions between bands is already over 1 at 0.3 eV, the lowest energy that is looked at, so no onset is given. A clear window, in which it stays under 1 just above the plasmon, is looked for only where the plasmon lies under 5 eV.", "The absorption of a small sphere of it in water has no strong, clear peak between 0.5 and 5 eV, but rises to 65 μm² per μm³ by 5 eV. The sphere's plasmon needs ε₁ near −3.5 and a small ε₂."]}, "run_times": {"this_property": ["r²SCAN single point with independent-particle optics (17 atoms, 6×6×6 k-mesh, 270 bands, k·p interpolation between the k-points): 2.2 min on 4 vCPUs (AMD EPYC)."]}}